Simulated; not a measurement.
{"property": "core-level binding energies and their shifts (XPS)", "surface": "amorphous InGaZnO₄ with 6.9 OH per nm²", "species": "AlEt3 (triethylaluminium), adsorbed whole. Its Al is bonded to 1 O of the surface.", "structure_from": "r²SCAN+rVV10 in our DFT code relaxed it, after a search with a learned potential. It's the lowest structure found in which the adsorbate stays whole, but the search also met a lower product of a reaction. In that functional it lies at -2.09 eV from the clean slab and the free adsorbate.", "series": ["Core levels after adsorption of compounds of Al on amorphous InGaZnO₄ with 6.9 OH per nm², changing the ligands", "Core levels after adsorption of the compounds MEt3 on amorphous InGaZnO₄ with 6.9 OH per nm², changing the central atom M", "Core levels after adsorption of AlEt3 on hydroxylated amorphous oxides, changing the oxide"], "slab": "The slab was cut from a glass that the learned potential PET-MAD-S 1.6 quenched from the melt, and that r²SCAN+rVV10 relaxed to zero stress. Its lower part is held, and carries three split water molecules. That potential placed the water, and annealed the slab, and r²SCAN+rVV10 then chose among several forms. Here its cell has 55 O, 12 Zn, 12 In, 12 Ga, 29 H, Al and 6 C in all, on 1.16 nm², which makes 0.86 of the added species per nm². This is one patch of 1.2 nm² of one glass, whose sites differ from each other and from other patches'. The clean face is metastable, as a rearranged form of a slab of 105 atoms lies about 0.4 eV lower in r²SCAN+rVV10.", "definition": "A binding energy is the energy that takes one electron out of that atom's core shell, with the other electrons relaxed and the nuclei held, as in the main line of an X-ray photoelectron spectrum (XPS). It counts from the clean face's vacuum level, with the substrate's own lines held where they are on the clean face, as spectra are aligned in practice. A measured spectrum counts from the sample's Fermi level, and so lies several eV lower, so it's the distances between the lines here, the substrate's included, that compare with one. A shift is this line less the other, so that a positive one is a higher binding energy. Its initial-state part is the change in the depth of the shell's Kohn–Sham level without a hole, and its final-state part is the rest, which is negative where the hole is better screened. Satellites, multiplets and vibrations are left out.", "method": "Plane-wave PAW DFT in VASP 6.6.1, in r²SCAN, HSE06 and PBEsol, all on that one structure, with a cutoff of 450 eV, real-space projectors, Gaussian smearing of 0.05 eV, the Γ point, and the Coulomb kernel cut off across the vacuum. The PAW files are O, Zn, In_d, Ga_d, H, Al_GW and C. Each energy is the difference of two self-consistent total energies, with and without the hole (ΔSCF). The hole is spherical and has no spin, and the rest of the core is frozen. The runs have no spin. The electron leaves the slab. Our own classical correction turns the thin slab, with a hole in every cell, into a thick solid with one hole. It treats the hole as a charge in a layered dielectric (after Komsa and Pasquarello, Phys. Rev. Lett. 110, 095505, 2013), whose permittivity is the slab's own answer to a field in r²SCAN. With a hole the bands' fillings are held, with few or no empty bands, so VASP's warnings of too few bands and of their order are expected. The energy is minimised until a step gains under 3 meV, or for at most 16 steps (twice, if those still gain over 30), in PBEsol from the ground state's orbitals, and then in each other functional from the last one's. That aims at the state which grows out of the ground state, though where the hole pulls an empty level down, electrons can drift into it. Charges are Bader's, from critic2, and count the hole's own. They're only a rough guide to a shift, since a hole makes its atom's basin swell, and the border between two atoms of one element moves easily. So a species' gain of Bader electrons overstates what the hole draws from the slab, most of all where its atom is bonded to the surface. A bond here is a distance within about 0.4 Å of the sum of two covalent radii.", "scale": "The calculation gives only differences, so each functional is made to match one measured line of each element, which no shift depends on: Al 2p3/2 at 72.7 eV from the Fermi level in aluminium (as given by Preobrajenski et al., 2021), with HSE06 made to match r²SCAN on AlCl3 gas instead; C 1s at 290.84 eV in CH4 gas (as given by Wang and Chong, 2025); O 1s at 539.9 eV in H2O gas (as given by Ozaki et al., 2016); Ga 2p3/2 at 1116.4 eV from the Fermi level in gallium (as given by the X-Ray Data Booklet), with HSE06 made to match r²SCAN on GaMe3 gas instead; In 3d5/2 at 443.9 eV from the Fermi level in indium (as given by the X-Ray Data Booklet), with HSE06 made to match r²SCAN on InMe3 gas instead; Zn 2p3/2 at 1021.8 eV from the Fermi level in zinc (as given by the X-Ray Data Booklet), with HSE06 made to match r²SCAN on ZnMe2 gas instead. ", "known_errors": "Our lab check was on OH, water and small molecules on oxides, half of them on TiO₂. r²SCAN missed 14 measured shifts between two lines of one element in one sample by 0.30 eV on average, or 11% of their mean size (HSE06 by 0.31 eV and PBEsol by 0.29 eV), and by 1.1 at most, and had the right sign in 14 of the 14 of 0.2 eV or more. It missed 4 distances between lines of unlike elements by 0.34 eV on average, or 0.16% (HSE06 by 0.26 eV and PBEsol by 0.53 eV), and by 0.5 at most. That met our own marks. It had no case like this one, with such a species on this sort of substrate, so these values' errors may be larger. The scale of Al, Ga, In and Zn is set in a metallic crystal, and carries over to other materials less well. On such scales r²SCAN's binding energies of gases were off from measurements by -0.1 to +0.1 eV for Sn, -1.2 to -0.3 eV for Ti, -1.1 to -0.3 eV for Cr, +0.3 to +0.4 eV for Fe and +0.2 to +0.9 eV for Co (at most 0.3%), and no other element was tested. A distance between such a line and another element's has that error too, and shifts between like compounds should be surer. On the molecules by which we chose the PAW files, r²SCAN's shifts differed on average from those of all-electron PySCF, whose whole core relaxes, by 0.15 eV for Al (6%; 6 molecules; 0.09 eV in the final-state part alone), 0.05 eV for C (1%; 10 molecules; 0.03 eV in the final-state part alone), 0.03 eV for O (2%; 8 molecules; 0.05 eV in the final-state part alone), 0.04 eV for Ga (2%; 4 molecules; 0.29 eV in the final-state part alone), 0.04 eV for In (2%; 3 molecules; 0.08 eV in the final-state part alone) and 0.14 eV for Zn (6%; 3 molecules; 0.29 eV in the final-state part alone). In tests on a few insulators and semiconductors, a line moved by 0.03 eV on average and 0.16 at most with the holes twice as far apart, at the same coverage (21 holes, in PBEsol); by 0.03 eV on average and 0.10 at most with a thicker slab (9 holes, in PBEsol); by 0.01 eV on average and 0.08 at most with a finer k-mesh (15 holes, in PBEsol); by 0.03 eV on average and 0.13 at most with a cutoff of 600 eV and exact projectors (9 holes, in r²SCAN). Between our thin slabs of one compound, the distance of the substrate's own lines from each other varies by up to about 0.4 eV (0.7 in SrTiO₃). No shift of a surface species from a free molecule was checked against measurements, and such a one also has the error of the face's vacuum level. The lines are for this coverage, and include the field of the species in the other cells. In three PBEsol tests outside metals, a quarter of the coverage moved a line by 0.14 to 0.37 eV, or 14 to 27% of the species' change to the vacuum level. A line also depends on its structure: bonds 0.02 Å shorter moved one molecule's Hf 4f by 0.22 eV.", "substrate": {"about": "Its own lines are of a hole on one atom near the clean slab's middle, which is only 5 Å under its outermost atoms, moved by their initial-state shifts to the mean of that element's atoms there.", "binding_energy_eV": {"In 3d5/2": {"r²SCAN": 448.97, "HSE06": 449.05, "PBEsol": 448.82}, "Ga 2p3/2": {"r²SCAN": 1121.72, "HSE06": 1121.84, "PBEsol": 1121.49}, "Zn 2p3/2": {"r²SCAN": 1025.85, "HSE06": 1025.97, "PBEsol": 1025.75}, "O 1s": {"r²SCAN": 534.55, "HSE06": 534.54, "PBEsol": 534.64}}, "standard_deviation_of_those_atoms'_levels_in_r²SCAN_eV": {"In": 0.35, "Ga": 0.36, "Zn": 0.21, "O": 0.43}, "electronic_permittivity_in_the_slab's_middle_in_r²SCAN": 4.0, "change_of_the_vacuum_level_from_the_clean_face's_in_r²SCAN_eV": 0.42}, "lines": [{"line": "Al 2p3/2", "atom": "Al1", "which_is": "Al in AlEt3, bonded to 3 C, and to O of the surface", "atoms_like_it_with_itself": 1, "bond_lengths_ang": {"C": [1.99, 1.99, 2.01], "surface O": [1.9]}, "height_over_the_clean_face's_outermost_heavy_atom_ang": 1.5, "binding_energy_eV": {"r²SCAN": 76.76, "HSE06": 76.73, "PBEsol": 76.63}, "shifts": [{"from": "free AlEt3's Al bonded to 3 C", "eV": {"r²SCAN": -2.15, "HSE06": -2.15, "PBEsol": -2.25}, "initial-state_part_in_r²SCAN_eV": -1.12, "final-state_part_in_r²SCAN_eV": -1.03}], "in_r²SCAN": {"bader_charge_without_and_with_the_hole_e": [2.31, 2.38], "species'_gain_of_bader_electrons_with_the_hole": 0.14, "correction_for_the_hole's_images_already_included_eV": 3.14}}, {"line": "C 1s", "atom": "C2", "which_is": "C in AlEt3, bonded to 2 H, C and Al", "atoms_like_it_with_itself": 3, "bond_lengths_ang": {"H": [1.1, 1.1], "C": [1.54], "Al": [1.99]}, "height_over_the_clean_face's_outermost_heavy_atom_ang": 1.5, "binding_energy_eV": {"r²SCAN": 287.84, "HSE06": 287.91, "PBEsol": 287.89}, "shifts": [{"from": "free AlEt3's C bonded to 2 H, C and Al", "eV": {"r²SCAN": -1.52, "HSE06": -1.48, "PBEsol": -1.58}, "initial-state_part_in_r²SCAN_eV": -0.64, "final-state_part_in_r²SCAN_eV": -0.88}], "in_r²SCAN": {"bader_charge_without_and_with_the_hole_e": [-0.56, -1.28], "species'_gain_of_bader_electrons_with_the_hole": 0.08, "range_of_the_like_atoms'_initial-state_shifts_from_this_one_eV": [-0.17, 0.19], "correction_for_the_hole's_images_already_included_eV": 3.13}}, {"line": "C 1s", "atom": "C3", "which_is": "C in AlEt3, bonded to 3 H and C", "atoms_like_it_with_itself": 3, "bond_lengths_ang": {"H": [1.09, 1.1, 1.1], "C": [1.54]}, "height_over_the_clean_face's_outermost_heavy_atom_ang": 0.8, "binding_energy_eV": {"r²SCAN": 289.07, "HSE06": 289.12, "PBEsol": 289.01}, "shifts": [{"from": "free AlEt3's C bonded to 3 H and C", "eV": {"r²SCAN": -1.28, "HSE06": -1.23, "PBEsol": -1.35}, "initial-state_part_in_r²SCAN_eV": -0.2, "final-state_part_in_r²SCAN_eV": -1.08}], "in_r²SCAN": {"bader_charge_without_and_with_the_hole_e": [-0.01, -1.12], "species'_gain_of_bader_electrons_with_the_hole": 0.06, "range_of_the_like_atoms'_initial-state_shifts_from_this_one_eV": [-0.01, 0.14], "correction_for_the_hole's_images_already_included_eV": 3.04}}, {"line": "O 1s", "atom": "O4", "which_is": "surface O bonded to H and Ga, and to Al of the species", "atoms_like_it_with_itself": 1, "bond_lengths_ang": {"H": [0.99], "Ga": [1.83], "species Al": [1.9]}, "hydrogen_bonds": ["donated to O, 1.74 Å from the H"], "height_over_the_clean_face's_outermost_heavy_atom_ang": -0.2, "binding_energy_eV": {"r²SCAN": 537.04, "HSE06": 537.06, "PBEsol": 536.95}, "shifts": [{"from": "the substrate's own line", "eV": {"r²SCAN": 2.49, "HSE06": 2.52, "PBEsol": 2.31}, "initial-state_part_in_r²SCAN_eV": 1.13, "final-state_part_in_r²SCAN_eV": 1.36}], "in_r²SCAN": {"bader_charge_without_and_with_the_hole_e": [-1.43, -0.91], "correction_for_the_hole's_images_already_included_eV": 2.93}}], "agreement_of_the_functionals": {"shifts_whose_sign_they_agree_on": 4, "shifts_whose_sign_they_disagree_on": 0, "their_mean_span": "0.13 eV, or 7% of the shifts' mean size"}, "clean_face's_top_atoms'_binding_energies_in_r²SCAN_eV": ["O bonded to H, Ga and In, 2.7 Å deep: 535.99", "O bonded to H, Ga and In, 0.3 Å deep: 537.20", "O bonded to H and Ga, 0.0 Å deep: 536.09", "O bonded to H and Ga, 0.4 Å deep: 536.46", "O bonded to H and 2 Zn, 1.8 Å deep: 536.45", "O bonded to H, In and Zn, 0.5 Å deep: 535.83"], "structure": {"about": "In Å, with z along the outward normal. The atoms with lines are numbered, and the rest of the species and the slab's nearest atoms follow.", "cell_ang": [[10.829, 0.0, 0.0], [0.318, 10.751, 0.0], [0.0, 0.0, 26.0]], "atoms": ["Al1 0.00 0.00 0.00", "C2 -1.84 -0.77 -0.06", "C3 -2.83 0.19 -0.75", "O4 0.11 0.80 -1.71", "H -3.87 -0.17 -0.76", "H -2.86 1.16 -0.25", "H -2.55 0.40 -1.79", "H -1.81 -1.74 -0.57", "H -2.21 -1.00 0.95", "C 1.46 2.47 0.70", "C 0.31 1.58 1.18", "H 1.24 2.88 -0.30", "H 1.66 3.33 1.36", "H 2.40 1.92 0.60", "H 0.52 1.25 2.20", "H -0.61 2.18 1.26", "C 1.21 -2.67 -0.70", "C 1.54 -1.29 -0.11", "H 0.55 -3.23 -0.03", "H 0.66 -2.60 -1.64", "H 2.09 -3.29 -0.88", "H 2.33 -0.80 -0.70", "H 1.98 -1.41 0.89", "H -0.35 1.69 -1.76", "Ga 1.65 0.91 -2.69", "H -3.07 -1.72 -2.08", "H 4.23 -1.33 -1.09", "H 2.24 -6.32 -0.94", "H -0.73 3.94 -1.31", "O -0.26 -2.56 -4.06", "Ga 1.55 -2.18 -4.06", "O 4.83 -1.29 -1.85", "O 3.42 1.17 -2.15", "O -3.25 -2.36 -2.79", "O -0.83 3.34 -2.04", "O 2.26 -0.59 -3.55", "O 2.82 -6.24 -1.71", "O 2.89 -3.41 -3.64", "O 1.54 2.44 -3.71", "H 7.35 3.22 -2.48", "Zn 2.37 -5.20 -3.29", "H 4.64 -5.11 -1.52", "Ga 4.20 -0.18 -3.30", "Zn 3.48 2.92 -2.82", "H 5.87 1.75 -3.75", "Ga 0.18 3.68 -3.54", "O 6.88 3.16 -3.33"]}, "run_times": ["the ground state of a slab in VASP, in PBEsol and then r²SCAN and then HSE06, with its answer to a field (127 atoms): 1,659 s on 16 vCPUs (AMD EPYC).", "a core hole of a slab in VASP, in PBEsol and then r²SCAN and then HSE06, 4 runs (127 atoms): 846 to 1,566 s each on 16 vCPUs (AMD EPYC)."]}